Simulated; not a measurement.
{"formula": "LiCdPO4", "space_group": "Pna2_1", "property": "band gap under pressure", "method": {"name": "r²SCAN, from cells of slightly less and more volume with the shape and atoms relaxed, at 0 K", "program": "dft", "known_error": "In our tests of r²SCAN on nine mostly stiff crystals without moments, the gap's dE/d ln V was on average 1.0 eV from the measured one and its dE/dP 7 meV per GPa, though a soft crystal's error per GPa can be many times that."}, "notes": ["The remaining notes are on the crystal's structure and ground state.", "The gap in r²SCAN is typically 20 to 30% too narrow, by our tests."], "values": {"gap_slope_with_pressure_meV_per_GPa": 48.7, "gap_slope_with_log_volume_eV": -3.74, "least_direct_gap_slope_with_log_volume_eV": -3.91, "hydrostatic_bulk_modulus_GPa": 76.8}, "structure": {"cell": {"a": 10.711, "b": 4.8, "c": 6.305}, "sites": [["Li", "4a", 0.0066, 0.0278, 0], ["Cd", "4a", 0.2166, 0.5489, 0.2638], ["P", "4a", 0.0874, 0.6082, 0.7682], ["O", "4a", 0.0462, 0.2706, 0.2658], ["O", "4a", 0.0917, 0.291, 0.7742], ["O", "4a", 0.1541, 0.7445, 0.9621], ["O", "4a", 0.1542, 0.7349, 0.5707]], "relaxed_in": "r²SCAN", "starting_structure": "a measured one from the Crystallography Open Database"}, "ground_state": {"method": "r²SCAN", "program": "dft", "energy_above_hull_meV_per_atom": 0, "band_gap_eV": 4.07, "magnetic_order": "none"}, "notes_on_the_results": {"notes": ["With 2% less and more volume (steps of 0.02 in ln V), and the shape and atoms relaxed, the pressure changes by +1.60 and −1.47 GPa, which is a bulk modulus of 76.8 GPa. Each 1% of volume changes a by 0.35%, b by 0.45% and c by 0.20%.", "The r²SCAN gap changes by +74 meV when squeezed and by −76 meV when stretched, so dE/d ln V is −3.74 eV and dE/dP is 48.7 meV per GPa.", "The least direct gap changes by +77 meV when squeezed and by −79 meV when stretched, so its dE/d ln V is −3.91 eV and its dE/dP is 50.9 meV per GPa."]}, "run_times": {"this_property": ["r²SCAN relaxation in a fixed cell, 6 runs (28 atoms, 120 k-points): from 19 s (1 step) to 36 s (5 steps) on 16 vCPUs (AMD EPYC), summing to 2.9 min.", "r²SCAN single point with band energies, 3 runs (28 atoms, 36 k-points): from 12 s (bands at 39 k-points) to 14 s (bands at 40 k-points) on 16 vCPUs (AMD EPYC), summing to 39 s.", "Together these used 57 vCPU-minutes."]}}